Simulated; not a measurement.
{"formula": "NH4Te2·NH3", "space_group": "P1", "property": "electric field gradients and quadrupole couplings", "method": {"name": "r²SCAN+rVV10", "program": "dft", "known_error": "In our tests on 74 crystals, 83 quadrupole couplings of various elements lay typically 10% from the measured ones, and within 25% four times in five, though small ones can be far off."}, "notes": ["The gradients are for atoms at rest. Vzz is the tensor's principal value of largest size. A coupling is the size of eQVzz/h, for the isotope's tabulated quadrupole moment Q (Stone, IAEA, INDC(NDS)-0833, 2021). A site's number counts its element's sites in the structure's order.", "Spin–orbit coupling is left out, which can move the gradients at and beside Te. In our tests it moved some heavy elements' by next to nothing, and Bi's in Bi₂Se₃ by over half.", "Our tests had no ²H, and no ¹⁴N in a molecule. Where water or a CH₃, NH₃ or NH₄ group turns, a measured coupling is an average, and can be far smaller."], "caution": "Some of these results are doubtful; see the notes after them.", "values": {"sites": {"N1": {"Vzz_1e21_V_per_m2": -2.79, "asymmetry": 0.06, "Vzz_axis": "towards a neighbouring H", "isotope": "14N", "quadrupole_coupling_size_MHz": 1.38, "highest_NQR_line_MHz": 1.05}, "N2": {"Vzz_1e21_V_per_m2": -6.65, "asymmetry": 0.03, "Vzz_axis": "at 68° to the line to its nearest atom, an H", "isotope": "14N", "quadrupole_coupling_size_MHz": 3.29, "highest_NQR_line_MHz": 2.49}, "H1": {"Vzz_1e21_V_per_m2": 1.01, "asymmetry": 0.01, "isotope": "2H", "quadrupole_coupling_size_MHz": 0.07, "highest_NQR_line_MHz": 0.053}, "H2": {"Vzz_1e21_V_per_m2": 3.09, "asymmetry": 0.05, "isotope": "2H", "quadrupole_coupling_size_MHz": 0.214, "highest_NQR_line_MHz": 0.163}, "H3": {"Vzz_1e21_V_per_m2": 3.45, "asymmetry": 0.12, "isotope": "2H", "quadrupole_coupling_size_MHz": 0.238, "highest_NQR_line_MHz": 0.186}, "H4": {"Vzz_1e21_V_per_m2": 3.47, "asymmetry": 0.11, "isotope": "2H", "quadrupole_coupling_size_MHz": 0.24, "highest_NQR_line_MHz": 0.186}, "H5": {"Vzz_1e21_V_per_m2": 3.58, "asymmetry": 0.09, "isotope": "2H", "quadrupole_coupling_size_MHz": 0.248, "highest_NQR_line_MHz": 0.192}, "H6": {"Vzz_1e21_V_per_m2": 3.23, "asymmetry": 0.03, "isotope": "2H", "quadrupole_coupling_size_MHz": 0.223, "highest_NQR_line_MHz": 0.169}, "H7": {"Vzz_1e21_V_per_m2": 3.04, "asymmetry": 0.04, "isotope": "2H", "quadrupole_coupling_size_MHz": 0.21, "highest_NQR_line_MHz": 0.159}, "Te1": {"Vzz_1e21_V_per_m2": 71.0, "asymmetry": 0.8}, "Te2": {"Vzz_1e21_V_per_m2": 72.0, "asymmetry": 0.81}}}, "structure": {"cell": {"a": 4.892, "b": 5.17, "c": 6.106, "alpha": 98.58, "beta": 94.15, "gamma": 102.18}, "sites": [["N", "1a", 0, 0, 0], ["N", "1a", 0.3282, 0.4594, 0.9228], ["H", "1a", 0.1268, 0.1901, 0.9647], ["H", "1a", 0.1197, 0.9304, 0.1133], ["H", "1a", 0.2373, 0.5389, 0.801], ["H", "1a", 0.383, 0.5994, 0.0642], ["H", "1a", 0.5085, 0.4194, 0.8677], ["H", "1a", 0.8256, 0.0321, 0.073], ["H", "1a", 0.9403, 0.8615, 0.856], ["Te", "1a", 0.5392, -0.002, 0.4698], ["Te", "1a", 0.8171, 0.5256, 0.4449]], "relaxed_in": "r²SCAN+rVV10", "starting_structure": "a guess, made by putting other elements into another crystal's structure, and relaxing or resizing it with learned potentials"}, "ground_state": {"method": "r²SCAN+rVV10", "program": "dft", "energy_above_hull_meV_per_atom": 10, "magnetic_order": "none"}, "notes_on_the_results": {"notes": ["By Löwdin's projections, N1's p orbital along the axis of Vzz holds 1.48 electrons, and the two across it 1.38 each on average; N2's p orbital along the axis of Vzz holds 1.69 electrons, and the two across it 1.33 each on average. These counts move charge from anions to cations, so they compare only between sites with like neighbours, and to about 0.03 electron. In our tests such counts followed large changes of a gradient, but not always those of about 10%.", "At H1, H2, H3, H4, H5, H6, H7, Te1 and Te2, a coarser mesh of k-points may change the gradient by up to a quarter, or by 0.04 × 10²¹ V/m² where it is small.", "Where the asymmetry is near 1, Vzz's sign and axis say little."]}, "run_times": {"this_property": ["r²SCAN+rVV10 single point with electric field gradients, 2 runs (11 atoms): 13 s (648 k-points) and 40 s (1,344 k-points) on 16 vCPUs (Intel Xeon).", "r²SCAN+rVV10 single point (11 atoms, 648 k-points): 24 s on 16 vCPUs (Intel Xeon).", "Together these used 21 vCPU-minutes."]}}